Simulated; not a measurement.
{"formula": "(H3O)Cr(H5O2)F5·2H2O", "space_group": "Pc", "property": "Bader charges", "method": {"name": "r²SCAN+U+rVV10 (U = 1 eV on Cr), with Bader's analysis of the density", "program": "our DFT code", "known_error": "In our tests on over 100 crystals, our DFT code's and VASP's mean charges of an element differed by 0.01 e in the median, and by about 0.3 e at most, in perchlorates, where our DFT code's match a calculation with all the electrons."}, "notes": ["A Bader charge is not an oxidation state: in a salt it's usually smaller, and in an alloy it also counts how the atoms share the space.", "Our own script averages the atoms' charges, and gives any maximum of the density on a bond between two like atoms of a non-metal or metalloid to those atoms.", "The remaining notes are on the crystal's structure and ground state.", "In our tests on oxides, the gap in r²SCAN with a U missed measured ones by 0.5 eV on average, and was about as often too wide as too narrow.", "r²SCAN+U+rVV10 can choose the wrong magnetic order, or give one to a crystal that really has none."], "structure": {"cell": {"a": 7.837, "b": 3.825, "c": 13.492, "beta": 108.3}, "sites": [["Cr", "2a", 0.0009, 0.0137, -0.0016], ["O", "2a", 0.1484, 0.3925, 0.7822], ["O", "2a", 0.4653, 0.3208, 0.1676], ["O", "2a", 0.4989, 0.3609, 0.5044], ["O", "2a", 0.5267, 0.3127, 0.8243], ["O", "2a", 0.846, 0.3941, 0.2139], ["H", "2a", 0.1686, 0.232, 0.7295], ["H", "2a", 0.1679, 0.2534, 0.847], ["H", "2a", 0.3437, 0.2112, 0.1516], ["H", "2a", 0.3943, 0.205, 0.4803], ["H", "2a", 0.4776, 0.4517, 0.1048], ["H", "2a", 0.4934, 0.4822, 0.2371], ["H", "2a", 0.5157, 0.4311, 0.8866], ["H", "2a", 0.6069, 0.2132, 0.523], ["H", "2a", 0.6476, 0.2095, 0.8432], ["H", "2a", 0.8302, 0.2512, 0.1502], ["H", "2a", 0.8314, 0.2331, 0.2684], ["H", "2a", 0.9967, 0.4964, 0.7478], ["F", "2a", 0.0023, 0.4855, 0.4994], ["F", "2a", 0.1676, 0.02, 0.1365], ["F", "2a", 0.2018, 0.0228, 0.9474], ["F", "2a", 0.8017, 0.0168, 0.0508], ["F", "2a", 0.8387, 0.0181, 0.8608]], "relaxed_in": "r²SCAN+U+rVV10 (U = 1 eV on Cr)", "starting_structure": "a guess, made by putting other elements into another crystal's structure, and relaxing or resizing it with learned potentials"}, "values": {"mean_charges_e": {"Cr": 2.08, "O": -1.26, "H": 0.66, "F": -0.75}, "mean_basin_volumes_Å3": {"Cr": 7.4, "O": 18.3, "H": 1.5, "F": 14.9}}, "ground_state": {"method": "r²SCAN+U+rVV10", "program": "our DFT code", "energy_above_hull_meV_per_atom": 3, "magnetic_order": "antiferromagnetic"}, "run_times": {"this_property": ["Our DFT code, r²SCAN+U+rVV10 single point with Bader charges (92 atoms, 60 k-points, spin-polarised): 2.9 min on 16 vCPUs (Intel Xeon)."]}}